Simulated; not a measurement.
{"formula": "BaEuGa4O8", "space_group": "Imm2", "property": "band gap", "method": {"name": "HSE06, without phonons or spin–orbit coupling", "program": "our DFT code", "known_error": "In our tests on three rock-salt chalcogenides of divalent europium, HSE06's gap was 1 to 1.5 eV narrower than the measured one, and we have no test on its other compounds."}, "notes": ["With divalent europium this gap depends on the code: VASP's is usually about 0.3 eV narrower than our DFT code's.", "HSE06 with spin–orbit coupling isn't set up here for magnets.", "The remaining notes are on the crystal's structure and ground state.", "r²SCAN can make the volume of a compound of divalent Eu 5% too small.", "r²SCAN can choose the wrong magnetic order in a metal."], "caution": "The crystal's structure or ground state is in some doubt; see the notes after the results.", "values": {"band_gap_eV": 0.74, "gap_type": "direct", "valence_top_at": "Γ", "conduction_bottom_at": "Γ", "least_direct_gap_eV": 0.74, "band_gap_with_spin_orbit_eV": null}, "structure": {"cell": {"a": 8.397, "b": 9.28, "c": 5.234}, "sites": [["Ba", "2a", 0, 0, 0], ["Eu", "2b", 0, 0.5, 0.4317], ["Ga", "8e", 0.2075, 0.3325, 0.9596], ["O", "4c", 0.2013, 0, 0.5813], ["O", "4d", 0, 0.3225, 0.075], ["O", "8e", 0.2108, 0.3328, 0.6066]], "relaxed_in": "r²SCAN", "starting_structure": "a calculated one from the Open Quantum Materials Database"}, "ground_state": {"method": "r²SCAN", "program": "our DFT code", "energy_above_hull_meV_per_atom": 12, "band_gap_eV": 0.0, "magnetic_order": "ferromagnetic", "kind_of_order_is_decided_in_this_method": false}, "notes_on_the_results": {"notes": ["Both edges belong to the majority spin.", "The structure was relaxed as a metal's, since r²SCAN leaves it no gap.", "The remaining notes are on the crystal's structure and ground state.", "Going by its formulas, the lowest mixture of competing phases holds more trivalent Eu than the crystal does. r²SCAN binds that ion too weakly, and so puts the crystal too low against that mixture.", "The magnetic order is undecided, since the lowest states are too close to rank with confidence.", "r²SCAN puts europium's filled 4f states too high, which often closes a gap, and then makes its magnetic order unreliable. In that functional the crystal's electrons nearly fill whole bands, so the real one may well be a semiconductor."]}, "run_times": {"this_property": ["Our DFT code, HSE06 single point with band energies, 3 runs (14 atoms, 75 k-points, spin-polarised): from 55 s to 2.4 min (both of those: bands at 7 k-points) on 16 vCPUs, summing to 4.8 min.", "Our DFT code, PBEsol+U single point, 2 runs (14 atoms, 3×3×3 k-mesh, spin-polarised): 16 s each on 4 vCPUs (Intel Xeon).", "Our DFT code, PBEsol+U search for the lowest filling of the orbitals (14 atoms, 3×3×3 k-mesh, spin-polarised, light settings): 30 s on 4 vCPUs (Intel Xeon).", "Together these used 82 vCPU-minutes."]}}